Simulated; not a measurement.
{"formula": "CaAuGaAl2", "space_group": "I4mm", "property": "orbital make-up of the electronic states", "method": {"name": "r²SCAN, with Löwdin's projections of the states", "program": "our DFT code", "known_error": "In our tests on 61 crystals, our DFT code and VASP agreed within 0.05 eV on a centre and 1 point on a share nine times in ten, but another choice of orbitals often changes a share by 10 to 60% of itself, and typically moves a centre by 0.1 eV, or by 0.3 for an early metal's d and 0.7 for a metal's p."}, "notes": ["Our DFT code projects the states on free atoms' orbitals, made orthogonal by Löwdin's method, and our own script averages over energy, so counts and shares are approximate.", "A shell's centre is the mean energy of the middle 80% of its filled states, over all its element's atoms, and its marks are the means around their 10% and 90% points. Its count includes its share of the bonds, so a formally empty shell has one too.", "Energies are from the Fermi level, and states are counted down to −12 eV, or −17 for Ga 4s, Ga 4p and Al 3p. A shell may have gaps between its marks, so its centre is a mean and needn't be a level. Weight in a distant band can pull a mark far out, and the centre too.", "Densities of states are of both spins, and are converged to about 5%, except beside narrow peaks and in dips. Those at the Fermi level are averaged over about 0.1 eV, so beside a steep edge they take in its tail.", "The rest of the states lies in shells that aren't named, such as most elements' outer s, or in no orbital, as between the atoms. Most metals' empty p shells aren't projected on, so their neighbours' counts and shares take in part of that weight.", "The empty d shell of Ca is projected on for the shares, and not for the counts.", "The d shell of Ca is wide enough to take in part of the neighbours' states, so its weight at the Fermi level can be too high.", "These states are calculated without spin–orbit coupling, which would split Au 5d."], "structure": {"cell": {"a": 4.137, "c": 11.502}, "sites": [["Ca", "2a", 0, 0, 0], ["Au", "2a", 0, 0, 0.3827], ["Ga", "2a", 0, 0, 0.6063], ["Al", "4b", 0, 0.5, 0.2468]], "relaxed_in": "r²SCAN", "starting_structure": "a calculated one from the Open Quantum Materials Database"}, "values": {"filled_shells": {"Au 5d": {"electrons_per_atom": 9.6, "centre_eV": -5.55, "lower_mark_eV": -6.3, "upper_mark_eV": -4.3}, "Ga 4s": {"electrons_per_atom": 1.2, "centre_eV": -6.59, "lower_mark_eV": -9.4, "upper_mark_eV": -2.2}, "Ga 4p": {"electrons_per_atom": 2.8, "centre_eV": -2.7, "lower_mark_eV": -6.6, "upper_mark_eV": -0.5}, "Al 3p": {"electrons_per_atom": 2.3, "centre_eV": -3.61, "lower_mark_eV": -8.0, "upper_mark_eV": -0.6}}, "states_at_the_fermi_level_per_eV_per_atom": 0.31, "mean_states_per_eV_per_atom_in_ranges_from_the_fermi_level": {"−1.5 to 0 eV": 0.42, "−0.3 to 0 eV": 0.34, "0 to 0.3 eV": 0.26, "0 to 1.5 eV": 0.23}, "shares_at_the_fermi_level_percent": {"Al 3p": 36, "Ga 4p": 26, "Ca 3d": 16, "Au 5d": 5, "Ga 4s": 1, "the rest": 16}, "states_at_the_fermi_level_per_eV_per_atom_of_its_element": {"Ca 3d": 0.25, "Au 5d": 0.077, "Ga 4s": 0.02, "Ga 4p": 0.41, "Al 3p": 0.28}}, "ground_state": {"method": "r²SCAN", "program": "our DFT code", "energy_above_hull_meV_per_atom": 0, "magnetic_order": "none"}, "notes_on_the_results": {"notes": ["Within 1.5 eV of the Fermi level the density of states, per eV and atom and averaged over about 0.1 eV, is highest (0.52) at −1.15 eV. Within 1.5 eV of the Fermi level it is lowest (0.19) at +0.55 eV."]}, "run_times": {"this_property": ["Our DFT code, r²SCAN single point with density of states, 2 runs (5 atoms, 9×9×9 k-mesh, 17×17×17 k-mesh for the density of states): 44 to 50 s each on 4 vCPUs (AMD EPYC).", "Of these, the runs added for the analysis of the shells (methods run: r²SCAN) used 2.9 vCPU-minutes.", "Of these, the runs added for the analysis of the Fermi level (methods run: r²SCAN) used 3.3 vCPU-minutes.", "A calculation may also rest on runs that weren't added for it."]}}